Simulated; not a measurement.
{"formula": "CoPt6Zn", "space_group": "P4/mmm", "property": "orbital make-up of the electronic states", "method": {"name": "r²SCAN, with Löwdin's projections of the states", "program": "our DFT code", "known_error": "In our tests on 61 crystals, our DFT code and VASP agreed within 0.05 eV on a centre and 1 point on a share nine times in ten, but another choice of orbitals often changes a share by 10 to 60% of itself, and typically moves a centre by 0.1 eV, or by 0.3 for an early metal's d and 0.7 for a metal's p."}, "notes": ["Our DFT code projects the states on free atoms' orbitals, made orthogonal by Löwdin's method, and our own script averages over energy, so counts and shares are approximate.", "A shell's centre is the mean energy of the middle 80% of its filled states, over all its element's atoms, and its marks are the means around their 10% and 90% points. Its count includes its share of the bonds, so a formally empty shell has one too.", "In our tests against measurement (in arXiv:1505.05245 and arXiv:2007.11150), r²SCAN put the d states of Zn and Cd 1.6 to 3.2 eV too high.", "Energies are from the Fermi level, and states are counted down to −12 eV, or −17 for Zn 3d. A shell may have gaps between its marks, so its centre is a mean and needn't be a level. Weight in a distant band can pull a mark far out, and the centre too.", "Densities of states are of both spins, and are converged to about 5%, except beside narrow peaks and in dips. Those at the Fermi level are averaged over about 0.1 eV, so beside a steep edge they take in its tail.", "The rest of the states lies in shells that aren't named, such as most elements' outer s, or in no orbital, as between the atoms. Most metals' empty p shells aren't projected on, so their neighbours' counts and shares take in part of that weight.", "These states are calculated without spin–orbit coupling, which would split Pt 5d.", "The remaining notes are on the crystal's structure and ground state.", "r²SCAN can give a metal moments that are too large, or that the real one lacks, and can choose the wrong order."], "caution": "The crystal's structure or ground state is in some doubt; see the notes after the results.", "values": {"filled_shells": {"Co 3d": {"electrons_per_atom": 7.5, "centre_eV": -2.95, "lower_mark_eV": -5.3, "upper_mark_eV": -0.7}, "Pt 5d": {"electrons_per_atom": 9.0, "centre_eV": -3.52, "lower_mark_eV": -6.2, "upper_mark_eV": -1.1}, "Zn 3d": {"electrons_per_atom": 10.0, "centre_eV": -7.24, "lower_mark_eV": -7.6, "upper_mark_eV": -5.9}}, "states_at_the_fermi_level_per_eV_per_atom": 0.76, "mean_states_per_eV_per_atom_in_ranges_from_the_fermi_level": {"−1.5 to 0 eV": 0.98, "−0.3 to 0 eV": 0.73, "0 to 0.3 eV": 0.79, "0 to 1.5 eV": 0.58}, "shares_at_the_fermi_level_percent": {"Pt 5d": 79, "Co 3d": 8, "the rest": 13}, "states_at_the_fermi_level_per_eV_per_atom_of_its_element": {"Co 3d": 0.47, "Pt 5d": 0.8, "Zn 3d": 0.008}}, "structure": {"cell": {"a": 3.878, "c": 7.775}, "sites": [["Co", "1a", 0, 0, 0], ["Pt", "1c", 0.5, 0.5, 0], ["Pt", "1d", 0.5, 0.5, 0.5], ["Pt", "4i", 0, 0.5, 0.2468], ["Zn", "1b", 0, 0, 0.5]], "relaxed_in": "r²SCAN", "starting_structure": "a calculated one from the Alexandria database"}, "ground_state": {"method": "r²SCAN", "program": "our DFT code", "energy_above_hull_meV_per_atom": 0, "magnetic_order": "ferromagnetic", "kind_of_order_is_decided_in_this_method": false}, "notes_on_the_results": {"notes": ["Within 1.5 eV of the Fermi level the density of states, per eV and atom and averaged over about 0.1 eV, is highest (1.63) at the lower end of that range. Within 1.5 eV of the Fermi level it is lowest (0.18) at the upper end of that range.", "The remaining notes are on the crystal's structure and ground state.", "The magnetic order is undecided, since the lowest states are too close to rank with confidence."]}, "run_times": {"this_property": ["Our DFT code, r²SCAN single point with density of states (8 atoms, 405 k-points, 2,601-point k-mesh for the density of states, spin-polarised): 21 s on 16 vCPUs (AMD EPYC)."]}}